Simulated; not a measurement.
{"material": "amorphous Si₆₅Ge₃₅ oxide", "nominal_atomic_percent": {"Ge": 11.67, "O": 66.67, "Si": 21.67}, "how_its_cells_were_made": "The learned potential PET-MAD-S 1.6 cooled 6 melts of about 102 atoms (starting temperature 4200 to 4500 K) at 92 to 99 K/ps, with its pressure corrected to DFT's, to 45% of their starting temperature, and then to 300 K in a few ps. VASP, in r²SCAN+rVV10 without spin, then relaxed each glass's atoms and volume at 0 K. Springs kept the hot anions from pairing. So fast a quench leaves more disorder than a real glass has, and the composition may really crystallise or unmix.", "cell": "Number 1 of 6. One cell's values scatter about the glass's.", "atoms_in_the_cell": {"Ge": 12, "O": 68, "Si": 22}, "structure": {"method": "A learned potential's quench, last relaxed in r²SCAN+rVV10 by our DFT code.", "cubic_cell_side_angstrom": 11.659, "positions_angstrom": {"Ge": [[11.5, 8.82, 3.95], [9.53, 5.22, 11.08], [4.86, 4.65, 11.38], [10.53, 7.43, 6.4], [8.23, 3.79, 5.46], [3.27, 0.5, 10.03], [10.77, 8.35, 11.1], [6.2, 1.16, 4.98], [1.19, 5.04, 6.92], [6.81, 6.52, 9.78], [2.76, 9.27, 4.05], [8.03, 0.81, 2.66]], "O": [[2.42, 2.92, 1.85], [7.16, 1.41, 11.26], [8.11, 11.32, 1.36], [4.86, 8.39, 1.89], [10.82, 0.48, 10.57], [1.14, 4.79, 8.66], [8.34, 5.56, 9.43], [3.8, 8.06, 4.77], [10.3, 4.46, 8.17], [4.07, 2.99, 6.79], [7.73, 2.39, 1.96], [5.92, 3.54, 0.48], [4.78, 6.06, 0.71], [0.59, 3.54, 6.22], [2.12, 1.11, 3.77], [9.91, 3.62, 5.11], [3.7, 10.53, 10.34], [6.9, 0.09, 3.8], [3.26, 3.97, 11.22], [7.31, 7.52, 11.1], [9.37, 11.0, 5.68], [2.58, 7.38, 0.94], [11.07, 10.5, 3.76], [5.46, 9.18, 6.68], [8.92, 6.03, 0.87], [6.07, 10.61, 11.56], [9.49, 8.64, 0.6], [7.51, 8.01, 2.03], [5.57, 5.31, 9.89], [2.83, 5.24, 6.37], [5.75, 0.86, 6.65], [11.2, 1.22, 5.33], [11.65, 2.43, 9.02], [9.16, 6.55, 7.02], [3.68, 10.69, 4.33], [5.91, 6.82, 5.77], [6.63, 7.44, 8.34], [8.46, 10.93, 10.45], [0.38, 3.06, 3.62], [2.27, 9.49, 2.37], [4.64, 8.3, 10.99], [2.82, 3.56, 4.38], [10.46, 6.77, 10.45], [0.64, 8.85, 0.14], [7.95, 9.57, 7.42], [10.52, 9.02, 7.1], [6.21, 8.83, 4.13], [9.56, 0.91, 3.46], [1.29, 8.96, 4.93], [10.97, 4.3, 10.71], [9.8, 11.31, 8.23], [10.3, 7.79, 4.7], [3.12, 0.66, 6.27], [1.6, 0.43, 9.57], [7.92, 4.21, 7.14], [5.83, 6.38, 3.21], [7.63, 5.13, 4.55], [4.63, 1.49, 4.26], [10.62, 9.55, 9.86], [0.27, 7.88, 2.52], [0.35, 6.53, 6.55], [4.2, 1.2, 8.73], [8.49, 3.74, 11.36], [5.1, 4.5, 5.0], [7.44, 2.36, 4.98], [3.52, 1.39, 11.52], [1.09, 2.28, 11.36], [5.92, 9.8, 9.15]], "Si": [[9.4, 10.21, 7.1], [0.44, 1.39, 10.16], [8.33, 7.53, 0.74], [4.17, 7.54, 0.69], [6.12, 5.68, 4.63], [9.93, 11.0, 9.82], [1.43, 8.4, 1.48], [11.47, 4.02, 9.2], [8.93, 5.22, 7.9], [3.35, 0.57, 4.66], [6.12, 7.92, 2.8], [4.27, 1.42, 7.15], [5.31, 8.27, 5.37], [1.93, 2.68, 3.37], [6.52, 9.01, 7.9], [7.44, 11.5, 11.56], [2.57, 2.65, 0.27], [3.69, 4.06, 5.64], [10.33, 0.05, 4.58], [5.12, 9.8, 10.54], [7.38, 2.82, 0.41], [11.32, 2.83, 5.08]]}}, "density": {"method": "The volume that VASP's r²SCAN+rVV10 gave after the learned potential's quench.", "known_error": "It was 4% from the measured density (root mean square) in 45 oxide glasses and dense films.", "g_per_cm3": 2.7}, "thermal_conductivity": {"method": "Calculated by the harmonic theory of Allen and Feldman, in r²SCAN+rVV10 without spin, by our plane-wave PAW DFT code. That relaxed the cell's atoms again at its volume, to 0.003 eV/Å, and found its force constants by perturbation theory, at 500 eV and Γ. They were interpolated to 4×4×4 wavevectors, with the long-ranged forces of the Born charges. A mode's diffusivity sums its couplings to the others by the heat flux, and we gave that sum's delta function a Gaussian's standard deviation of 1.4 meV, which is four spacings of the lower half of the modes. The modes have Bose–Einstein statistics, and the structure is frozen at every temperature. Anharmonicity, the long free paths of sound waves, any electrons' heat and a film's interfaces are left out.", "known_error": "It usually reads low, and it failed its check on films. For about 55 bulk oxide glasses at room temperature, it gave a median 0.8 of the measured value, and 0.65 to 1.1 for eight in ten. About a quarter of those were measured as diffusivities, which we multiplied by our own heat capacities. For 19 oxide and nitride films the median was 0.8 too, but that range was 0.5 to 1.6, and it predicted the changes between one laboratory's films no better than assuming none. In–Zn and In–Ga–Zn oxides read 0.45 to 0.75, and no oxide of Hf or Zr could be checked. Other temperatures are nearly unchecked, and the cold values can be much lower still, as Si₃N₄'s was at 100 K.", "at_300_k_w_per_m_k": 0.684, "along_x_y_and_z_at_300_k_w_per_m_k": [0.711, 0.697, 0.644], "by_temperature_w_per_m_k": {"100 K": 0.393, "150 K": 0.513, "200 K": 0.591, "250 K": 0.644, "300 K": 0.684, "400 K": 0.739, "500 K": 0.774, "600 K": 0.798}}, "dielectric_response": {"method": "Perturbation theory in r²SCAN+rVV10 by our DFT code, on a shifted 2×2×2 mesh, with the ions' part from the harmonic modes at Γ. One soft mode can dominate that part in a cell.", "known_error": "These weren't themselves checked against measurements. In 356 oxide cells both constants were a median 2% above those of a method in VASP, whose static constant erred by about 25% against measured oxides. That one was 1.6 to 1.8 times too high for five of nine films with much La or Zr, and only 0.4 to 0.6 of the four highest measured constants, those of Nb₂O₅, SrTa₂O₆, LaLuO₃ and a bismuth borate.", "electronic_dielectric_constant": 2.28, "static_dielectric_constant": 4.2, "mean_born_charges_e": {"Ge": 3.21, "O": -1.61, "Si": 3.23}}, "run_times": ["r²SCAN+rVV10 relaxation, perturbation theory with a field and Allen–Feldman sums in our DFT code (102 atoms): 531 s on 16 vCPUs (AMD EPYC)."]}